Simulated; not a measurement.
{"series": "The residual resistivity of HfAl (CrB type) with defects, about 6 for each 100 of all the crystal's sites", "what_changes": "the defect", "about": "These values are gathered from the members' own records, and the series may have further members that aren't given here. A pair of members is compared in the methods that have both. The methods disagree on it if two put it in opposite orders, each by more than any stated margin, and it's otherwise too close to tell if one is within that margin. Signs are counted likewise. A percentage is null where the mean size is within the margin. Agreement between methods doesn't show that they're right.", "quantities": [{"quantity": "the residual resistivity, in µΩ·cm", "methods_and_checks": ["The Kubo–Greenwood formula on plane-wave DFT in VASP, with our own extrapolation from an added scattering rate η to none, in three random supercells of about 200 sites, with their atoms at rest after relaxations by a learned potential and then PBEsol. The cells' scatter leaves a value unsure by several per cent or more, in all the methods alike, so close members' order is unsure. We didn't calculate whether a crystal would hold so much disorder. We compared about 680 of our results with about 3 defects for each 100 sites, in PBEsol, with the dilute limit by another method and program, which they needn't match exactly. In hosts with ample carriers, about 530 defects with no spin gave a median of 0.99 times that limit, with four fifths between 0.78 and 1.22 times, and all between 0.3 and 2.5. Another 70 weak scatterers, whose limit is under 5 µΩ·cm, gave 0.8 to 2.3 times, and 34 that were run with spin 0.2 to 1.9. In semimetals and other hosts with few carriers, 46 gave 0.1 to 3.3 times. That leaves out the cases that we call unresolved and ten whose guests lay in another place, and no larger amount was compared. The functionals share these errors, so their spread is no bound on them. This method narrowly passed its lab check on crystals. r²SCAN (or PBEsol, for three with moments) was off by a factor of 1.32 on average, where our limit for passing is 1.35, against the measured residual resistivities of 21 crystals with 2 to 26% of vacancies or solutes. It gave 0.6 to 1.3 times the measured value, but 3.5 times for one nitride whose perfect crystal is unstable. It put in the right order all ten pairs that differ only in amount, and whose measured values differ by over 20%. None had interstitials or exchanged atoms, and none was of NiAl, TiN, Ru, Mo, Rh or Ir."], "members": [{"member": "Al on sites of Hf", "r²SCAN": 118.0, "PBEsol": 120.0, "LDA": 122.0}, {"member": "Hf on sites of Al", "r²SCAN": 118.0, "PBEsol": 118.0, "LDA": 119.0}, {"member": "vacancies on sites of Al", "r²SCAN": 100.0, "PBEsol": 99.9, "LDA": 100.0}, {"member": "vacancies on sites of Hf", "r²SCAN": 142.0, "PBEsol": 140.0, "LDA": 140.0}], "agreement": {"margin": 2.0, "all methods": {"on_each_member's_sign": {"agree": 4, "disagree": 0}, "on_each_pair's_order": {"agree": 5, "disagree": 0, "too_close_to_tell": 1}}, "PBEsol against r²SCAN": {"on_each_member's_sign": {"agree": 4, "disagree": 0}, "on_each_pair's_order": {"agree": 5, "disagree": 0, "too_close_to_tell": 1}, "mean_difference": -0.025, "mean_absolute_difference_as_percent_of_the_mean_size": 0.9, "mean_absolute_difference_in_changes_between_members_as_percent_of_their_mean_size": 9.6}, "LDA against r²SCAN": {"on_each_member's_sign": {"agree": 4, "disagree": 0}, "on_each_pair's_order": {"agree": 5, "disagree": 0, "too_close_to_tell": 1}, "mean_difference": 0.75, "mean_absolute_difference_as_percent_of_the_mean_size": 1.5, "mean_absolute_difference_in_changes_between_members_as_percent_of_their_mean_size": 15.1}}}]}